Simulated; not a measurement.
{"formula": "Ti2F13", "space_group": "P-1", "property": "band gap", "method": {"name": "HSE06, without phonons or spin–orbit coupling", "program": "dft", "known_error": "We have no test on such magnets, and in our tests on 44 magnetic insulators of 3d metals HSE06 missed the measured gap by 0.7 eV on average."}, "notes": ["Coordinates of k are in the reciprocal axes of the conventional cell.", "The remaining notes are on the crystal's structure and ground state.", "DFT overbinds the F₃⁻ ion. In our test of the free ion, F⁻ and F₂ bind by 1.03 eV in CCSD(T), but by 1.76 in r²SCAN and 1.24 in HSE06. So a crystal that holds it can seem more stable than it is, by about that difference for each ion. In our tests on three salts of Br₃⁻ and I₃⁻, which are measured from the solid halogens, r²SCAN and HSE06 differed by under 0.1 eV, against 0.6 to 0.7 for those of F₃⁻.", "r²SCAN+rVV10 can give a metal moments that are too large, or that the real one lacks, and can choose the wrong order."], "caution": "The crystal's structure or ground state is in some doubt; see the notes after the results.", "values": {"band_gap_eV": 0.32, "gap_type": "direct", "valence_top_at": "zone-boundary point k = (0.5, 0.5, 0)", "conduction_bottom_at": "zone-boundary point k = (0.5, 0.5, 0)", "least_direct_gap_eV": 0.32, "sizes_of_the_largest_moments_within_atomic_spheres_μB": {"F": 0.25}}, "structure": {"cell": {"a": 4.959, "b": 6.098, "c": 7.604, "alpha": 67.86, "beta": 79.38, "gamma": 78.91}, "sites": [["Ti", "2i", 0.2046, 0.8227, 0.4076], ["F", "1a", 0, 0, 0], ["F", "2i", 0.0361, 0.1108, 0.1603], ["F", "2i", 0.0957, 0.6307, 0.3188], ["F", "2i", 0.1762, 0.1173, 0.4698], ["F", "2i", 0.3494, 0.6312, 0.6142], ["F", "2i", 0.3823, 0.5369, 0.052], ["F", "2i", 0.5055, 0.9093, 0.2431]], "relaxed_in": "r²SCAN+rVV10", "starting_structure": "a calculated one from the Alexandria database"}, "ground_state": {"method": "r²SCAN+rVV10", "program": "dft", "energy_above_hull_meV_per_atom": 142, "band_gap_eV": 0.0, "magnetic_order": "ferromagnetic", "kind_of_order_is_decided_in_this_method": false}, "notes_on_the_results": {"notes": ["Both edges belong to the minority spin.", "The valence bands are as high at Γ, to within 0.01 eV.", "The remaining notes are on the crystal's structure and ground state.", "The magnetic order is undecided, since the lowest states are too close to rank with confidence.", "The crystal's carriers and moments are those of holes in its anions' p bands. A functional without exact exchange spreads such holes too far, and so can a hybrid on the same symmetric structure. A real crystal would probably trap them, on single anions or in bonds between two, and not be a magnetic metal."]}, "run_times": {"this_property": ["HSE06 single point with band energies, 2 runs (15 atoms, 90 k-points, spin-polarised): 61 s (bands at 7 k-points) and 64 s (bands at 11 k-points) on 16 vCPUs (AMD EPYC).", "PBEsol+U single point (15 atoms, 12 k-points, spin-polarised): 10 s on 4 vCPUs (AMD EPYC).", "HSE06 single point (15 atoms, 90 k-points, spin-polarised): 68 s on 16 vCPUs (AMD EPYC).", "Together these used 52 vCPU-minutes."]}}